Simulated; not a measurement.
{"formula": "Rb3ThU2O9", "space_group": "P3m1", "property": "magnetic ordering temperature, exchange couplings and magnons", "method": {"name": "r²SCAN+U (U = 1 eV on uranium) fit to collinear orders' energies, with a classical Monte Carlo", "program": "The DFT code and UppASD 6.0.2", "known_error": "Our tests had too few crystals with such spins to give its error."}, "notes": ["These values belong to the calculated collinear order, which may well not be the real one, and another order would have others.", "The couplings are from the energies of collinear orders, with the relaxed crystal held. 6 runs were made, in cells of up to 30 atoms. The k-meshes have 18 to 36 points.", "An element's sites are numbered as they come in the structure.", "The remaining notes are on the crystal's structure and ground state.", "The ground state's moments on uranium are the spins alone, without the orbital moments that spin–orbit coupling brings. The real moments on uranium, and their order, may be quite different, or they may vanish.", "In our tests on UO₂, CeO₂ and CeF₃, the gap in r²SCAN+U was about 1 to 3 eV too narrow (against the measured gaps in Chen and Kaltsoyannis, J. Phys. Chem. C 126, 11426, 2022; Lukens et al., Chemical Science, 2023; and Itoh et al., Journal of Luminescence, 2009).", "With spin–orbit coupling a gap in r²SCAN+U is usually too narrow, so it needn't be nearer the real one than the gap without.", "r²SCAN+U can choose the wrong magnetic order, or give one to a crystal that really has none.", "With a U, an order of the f orbitals can distort a crystal far more than it really does."], "caution": "Some of these results are doubtful; see the notes after them.", "values": {"curie_temperature_K": null}, "structure": {"cell": {"a": 6.208, "c": 7.606}, "sites": [["Rb", "1a", 0, 0, 0], ["Rb", "1b", "1/3", "2/3", 0.332], ["Rb", "1c", "2/3", "1/3", 0.6653], ["Th", "1a", 0, 0, 0.4974], ["U", "1b", "1/3", "2/3", 0.8371], ["U", "1c", "2/3", "1/3", 0.1631], ["O", "3d", 0.1762, 0.8238, 0.6793], ["O", "3d", 0.4959, 0.5041, 0.9954], ["O", "3d", 0.8269, 0.1731, 0.3234]], "relaxed_in": "r²SCAN+U (U = 1 eV on uranium)", "starting_structure": "a calculated one from the Alexandria database"}, "ground_state": {"method": "r²SCAN+U", "program": "dft", "energy_above_hull_meV_per_atom": 48, "magnetic_order": "ferromagnetic", "kind_of_order_is_decided_in_this_method": false}, "notes_on_the_results": {"notes": ["The fit is too poor for any of the figures below to be given as a value. Such a misfit comes from couplings of more than two spins, from orbitals that are filled differently in different orders, or from longer couplings than could be fitted.", "They are fitted to E = −Σ J e·e over pairs of unit vectors, so a positive J favours parallel spins. There are 2 couplings, out to 7.6 Å, which take in those of longer bonds. Of the couplings, 1 is too small to tell from none, and taken as none. The fit misses the energies by 0.01 meV per spin, where those energies span 0.02 meV per spin. The spins are U2 1.0 μB, by the orders' net moments. Spin–orbit coupling is left out, and the functional describes the f moments of U badly, so what follows may be far from the truth.", "No coupling reaches 0.01 meV, so its spins are as good as free, and there are no values.", "The remaining notes are on the crystal's structure and ground state.", "The crystal's structure is within 0.1 Å of space group P-3m1.", "The crystal's relaxation began in space group P-3m1 with 15 atoms in the primitive cell, and didn't keep that symmetry.", "The magnetic order is undecided, since the lowest states are too close to rank with confidence."]}, "run_times": {"this_property": ["r²SCAN+U single point, 6 runs (30 atoms, spin-polarised): from 48 s (36 k-points) to 92 s (24 k-points) on 16 vCPUs (Intel Xeon), summing to 7.4 min."]}}